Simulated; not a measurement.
{"formula": "La2In3Bi3", "space_group": "Pmmm", "property": "Bader charges", "method": {"name": "r²SCAN+rVV10, with Bader's analysis of the density", "program": "our DFT code", "known_error": "In our tests on over 100 crystals, our DFT code's and VASP's mean charges of an element differed by 0.01 e in the median, and by about 0.3 e at most, in perchlorates, where our DFT code's match a calculation with all the electrons."}, "notes": ["Sites are numbered by element in the order of the structure's list, and are given only where an element's atoms differ by 0.05 e or more.", "A Bader charge is not an oxidation state: in a salt it's usually smaller, and in an alloy it also counts how the atoms share the space.", "Our own script averages the atoms' charges, and gives any maximum of the density on a bond between two like atoms of a non-metal or metalloid to those atoms.", "Electrons between the atoms, as in an electride, count as an atom's unless the density has a maximum there.", "The values leave out spin–orbit coupling."], "values": {"mean_charges_e": {"La": 1.36, "In": -0.25, "Bi": -0.66}, "charges_of_unlike_sites_e": {"In1": -0.31, "In2": -0.22, "Bi1": -0.76, "Bi2": -0.66, "Bi3": -0.57}, "mean_basin_volumes_Å3": {"La": 23.8, "In": 27.7, "Bi": 33.5}}, "structure": {"cell": {"a": 4.865, "b": 4.966, "c": 9.564}, "sites": [["La", "2q", 0, 0, 0.2538], ["In", "1e", 0, 0.5, 0], ["In", "2t", 0.5, 0.5, 0.234], ["Bi", "1b", 0.5, 0, 0], ["Bi", "1d", 0.5, 0, 0.5], ["Bi", "1g", 0, 0.5, 0.5]], "relaxed_in": "r²SCAN+rVV10", "starting_structure": "a calculated one from the Alexandria database"}, "ground_state": {"method": "r²SCAN+rVV10", "program": "our DFT code", "energy_above_hull_meV_per_atom": 24, "magnetic_order": "none"}, "run_times": {"this_property": ["Our DFT code, r²SCAN+rVV10 single point with Bader charges (8 atoms, 392 k-points): 13 s on 16 vCPUs (AMD EPYC)."]}}